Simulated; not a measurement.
{"formula": "Na2CaWF8", "space_group": "Pmmm", "property": "band gap", "method": {"name": "HSE06, without phonons or spin–orbit coupling", "program": "dft", "known_error": "In our one test on a magnet of a 4d or 5d metal HSE06's gap was about 2 eV wider than the measured one, and in 44 magnetic insulators of 3d metals it missed by 0.7 eV on average."}, "notes": ["Excitations within a partly filled d shell can absorb light far below this gap.", "Spin–orbit coupling, which is left out, may change this gap.", "An atomic sphere holds only a third to three quarters of a 4d or 5d ion's spin.", "Coordinates of k are in the reciprocal axes of the conventional cell.", "The remaining notes are on the crystal's structure and ground state.", "The gap in r²SCAN+U may be too narrow, but a U on Mo or W can also open a gap in a crystal that is really a metal.", "The magnetic orders were compared without spin–orbit coupling, which is strong on W, and can change which is lowest.", "r²SCAN+U can choose the wrong magnetic order, or give one to a crystal that really has none."], "caution": "The crystal's structure or ground state is in some doubt; see the notes after the results.", "structure": {"cell": {"a": 3.622, "b": 5.452, "c": 7.574}, "sites": [["Na", "2q", 0, 0, 0.236], ["Ca", "1f", 0.5, 0.5, 0], ["W", "1h", 0.5, 0.5, 0.5], ["F", "2m", 0, 0.2532, 0], ["F", "2n", 0, 0.2897, 0.5], ["F", "4v", 0.5, 0.2753, 0.2844]], "relaxed_in": "r²SCAN+U (U = 3 eV on W)", "starting_structure": "a calculated one from the Alexandria database"}, "values": {"band_gap_eV": 3.29, "gap_type": "direct", "valence_top_at": "zone-boundary point k = (0.5, 0.5, 0)", "conduction_bottom_at": "zone-boundary point k = (0.5, 0.5, 0)", "least_direct_gap_eV": 3.29, "band_gap_with_spin_orbit_eV": null, "sizes_of_the_largest_moments_within_atomic_spheres_μB": {"W": 1.04}}, "ground_state": {"method": "r²SCAN+U", "program": "dft", "energy_above_hull_meV_per_atom": 32, "band_gap_eV": 3.59, "band_gap_with_spin_orbit_eV": 3.61, "magnetic_order": "ferromagnetic", "kind_of_order_is_decided_in_this_method": false}, "notes_on_the_results": {"notes": ["Both edges belong to the majority spin.", "HSE06 with spin–orbit coupling isn't set up here for magnets. The change that the coupling makes in r²SCAN+U would leave a gap of 3.31 eV, but what it does to this partly filled shell there needn't hold in HSE06.", "The remaining notes are on the crystal's structure and ground state.", "The magnetic order is undecided, since the lowest states are too close to rank with confidence.", "The gap depends on the order: in r²SCAN+U and on the same k-points, another state, with opposed spins and no net moment, has a gap that is 0.08 eV wider.", "A U works against bonds between atoms of Mo or W, and favours moments in their place. In this crystal, atoms of Mo or W have moments, and their polyhedra share edges or faces. Not all such neighbours really bond. But if these do, their moments, their couplings and the gap may be false, and a form with shorter bonds may be more stable."]}, "run_times": {"this_property": ["HSE06 single point, 2 runs (12 atoms, 32 k-points, spin-polarised): 21 to 35 s each on 16 vCPUs (Intel Xeon).", "PBEsol+U single point, 2 runs (12 atoms, 16 k-points, spin-polarised): 6 to 7 s each on 4 vCPUs (Intel Xeon).", "PBEsol+U search for the lowest filling of the orbitals (12 atoms, 16 k-points, spin-polarised, light settings): 16 s on 4 vCPUs (Intel Xeon).", "Together these used 17 vCPU-minutes."]}}